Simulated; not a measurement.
{"formula": "Cs2ZnGe3S8", "space_group": "P2_1/c", "property": "relaxed structure and ground state", "method": {"name": "PBEsol", "program": "VASP 6.6.1", "in_general": "The crystal is relaxed with density functional theory in VASP, a plane-wave PAW code, using PBEsol, a GGA functional, with spin. DFT starts from a learned potential's guess (PET-MAD or PET-OMat) where that lies near the starting structure, and from the starting structure too where the guess goes far. A few collinear magnetic orders are tried wherever a moment survives, and the relaxation keeps the starting symmetry unless such an order lowers it. All this is at 0 K, for perfectly ordered crystals, without zero-point energy, spin–orbit coupling, a Hubbard U or long-range dispersion forces. VASP gives the energies, forces and stresses, and our own optimiser moves the atoms and the cell, with the stress corrected for the finite cutoff."}, "caution": "Some of these results are doubtful; see the notes after them.", "values": {"volume_Å3_per_atom": 27.72, "density_g_per_cm3": 3.45, "formation_energy_eV_per_atom": -0.741, "band_gap_eV": 2.06, "least_direct_gap_eV": 2.06, "magnetic_order": "none"}, "structure": {"cell": {"a": 7.233, "b": 16.845, "c": 15.108, "beta": 122.5}, "sites": [["Cs", "4e", 0.1531, 0.0592, 0.3889], ["Cs", "4e", 0.2268, 0.6503, 0.4502], ["Zn", "4e", 0.2105, 0.146, 0.7406], ["Ge", "4e", 0.2992, 0.6482, 0.7703], ["Ge", "4e", 0.4667, 0.0219, 0.2009], ["Ge", "4e", 0.4767, 0.6853, 0.2043], ["S", "4e", 0.1697, 0.6471, 0.872], ["S", "4e", 0.1597, 0.5437, 0.6561], ["S", "4e", 0.1639, 0.7474, 0.1569], ["S", "4e", 0.3231, 0.0314, 0.8444], ["S", "4e", 0.3212, 0.2401, 0.3444], ["S", "4e", 0.3529, 0.1432, 0.1274], ["S", "4e", 0.3653, 0.563, 0.1303], ["S", "4e", 0.3431, 0.1489, 0.6312]], "relaxed_in": "PBEsol", "starting_structure": "a calculated one from the Open Quantum Materials Database", "before_relaxation": {"space_group": "P2_1/c", "cell": {"a": 7.311, "b": 17.079, "c": 14.728, "beta": 116.02}, "sites": [["Cs", "4e", 0.1329, 0.0613, 0.3893], ["Cs", "4e", 0.2206, 0.6509, 0.4546], ["Zn", "4e", 0.2406, 0.1464, 0.743], ["Ge", "4e", 0.2767, 0.6491, 0.7772], ["Ge", "4e", 0.4628, 0.0204, 0.2021], ["Ge", "4e", 0.4766, 0.6847, 0.2061], ["S", "4e", 0.1095, 0.6475, 0.8701], ["S", "4e", 0.1696, 0.5441, 0.6673], ["S", "4e", 0.1764, 0.7418, 0.175], ["S", "4e", 0.3317, 0.0344, 0.8494], ["S", "4e", 0.3411, 0.2457, 0.3546], ["S", "4e", 0.3617, 0.1408, 0.1315], ["S", "4e", 0.3883, 0.5632, 0.1346], ["S", "4e", 0.3928, 0.149, 0.6312]]}}, "notes_on_the_results": {"notes": ["Relaxed Cs₂ZnGe₃S₈: space group P2_1/c, 56 atoms in the primitive cell, 27.72 Å³ per atom, 3.45 g/cm³", "Neighbours: Cs1 has 9 S at 3.48 to 3.95 Å [1 more S at 4.50 Å]. Cs2 has 10 S at 3.56 to 4.34 Å, 1 Zn at 4.24 Å and 2 Ge at 4.27 and 4.32 Å [1 more S at 4.51 Å]. Zn has 4 S (1 at 2.32, 2 at 2.33 and 1 at 2.34 Å) [ZnS₄ tetrahedron, angles 105 to 112°]. Ge1, Ge2 and Ge3 have 4 S at 2.16 to 2.28 Å [GeS₄ tetrahedron, angles 96 to 117°]. S1 has 1 Ge at 2.19 Å, 1 Zn at 2.33 Å (Ge–S–Zn 106°) and 2 Cs at 3.49 and 3.56 Å. S2 and S7 have 2 Ge at 2.23 to 2.28 Å (84 to 101° apart) and 3 Cs at 3.60 to 4.03 Å. S3 and S6 have 2 Ge at 2.23 to 2.28 Å (84 to 100° apart) and 2 Cs at 3.70 to 3.80 Å. S4 has 1 Ge at 2.17 Å, 1 Zn at 2.34 Å (Ge–S–Zn 100°) and 3 Cs (1 at 3.66, 1 at 3.68 and 1 at 3.69 Å). S5 has 1 Ge at 2.16 Å, 1 Zn at 2.33 Å (Ge–S–Zn 100°) and 3 Cs (1 at 3.48, 1 at 3.58 and 1 at 4.34 Å). S8 has 1 Ge at 2.18 Å, 1 Zn at 2.32 Å (Ge–S–Zn 108°) and 1 Cs at 3.49 Å. The shortest Ge–Ge distance is 3.03 Å and Zn–Ge 3.44 Å.", "DFT ends in this structure from a learned potential's guess. From the starting structure it ends in a similar one, which isn't clearly lower.", "Formation energy: −0.741 eV per atom, from bcc Cs (space group Im-3m), hcp Zn (space group P6_3/mmc), Ge (space group Fd-3m) and orthorhombic S₈ (space group Fddd).", "Magnetism: no moments survive from a start with parallel spins.", "Band gap (PBEsol): 2.06 eV, direct, at Γ."]}, "run_times": {"this_calculation": ["The learned potential PET-MAD, first guess at the structure, which DFT may not use (56 atoms): 15 s on 4 vCPUs (Intel Xeon).", "VASP, PBEsol single point, 4 runs (56 atoms): from 7.1 min (4 k-points, spin-polarised, light settings) to 23 min (20 k-points) on 32 vCPUs (Intel Xeon), summing to 58 min.", "The learned potential PET-OMat, finite-difference Hessian to precondition DFT's relaxation, 4 runs (56 atoms): 19 to 29 s each on 4 vCPUs, summing to 90 s.", "VASP, PBEsol relaxation, 4 runs (56 atoms): from 14 min (4 k-points, 3 steps) to 32 min (4 k-points, 7 steps) on 32 vCPUs (Intel Xeon), summing to 85 min.", "VASP, PBEsol single point with band energies (56 atoms, 8 k-points, bands at 38 k-points): 54 min on 32 vCPUs (Intel Xeon).", "Together these used 106 vCPU-hours."]}}